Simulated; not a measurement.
{"formula": "YAuSnTe3", "space_group": "Cmcm", "property": "band gap", "method": {"name": "HSE06, without phonons or spin–orbit coupling, but for the values that name the coupling", "program": "dft", "known_error": "In our tests on 27 semiconductors to which it gave under 1 eV, HSE06 missed the measured gap by 0.2 eV on average."}, "notes": ["The change that spin–orbit coupling makes to the gap is from HSE06 made self-consistent with it.", "The gap with the coupling is the one to compare with measurement.", "In our tests on 16 gaps under 4 eV, HSE06 with the coupling was 0.2 eV narrower than measured on average, and it can be 1 eV narrower in an ionic crystal.", "Coordinates of k are in the reciprocal axes of the conventional cell."], "caution": "The crystal's structure or ground state is in some doubt; see the notes after the results.", "structure": {"cell": {"a": 4.255, "b": 14.623, "c": 11.077}, "sites": [["Y", "4a", 0, 0, 0], ["Au", "4c", 0, 0.4718, 0.25], ["Sn", "4c", 0, 0.7773, 0.25], ["Te", "4c", 0, 0.0961, 0.25], ["Te", "8f", 0, 0.3517, 0.0569]], "relaxed_in": "r²SCAN+rVV10", "starting_structure": "a calculated one from the Open Quantum Materials Database"}, "values": {"band_gap_eV": 0.27, "gap_type": "indirect", "valence_top_at": "zone-boundary point k = (0, 1, 0)", "conduction_bottom_at": "zone-boundary point k = (0.5, 0.5, 0)", "least_direct_gap_eV": 1.18, "least_direct_gap_at": "zone-boundary point k = (0, 1, 0)", "band_gap_with_spin_orbit_eV": 0.16, "least_direct_gap_with_spin_orbit_eV": 1.08}, "ground_state": {"method": "r²SCAN+rVV10", "program": "dft", "energy_above_hull_meV_per_atom": 67, "band_gap_eV": 0.0, "band_gap_with_spin_orbit_eV": 0.0, "magnetic_order": "none"}, "notes_on_the_results": {"notes": ["The remaining notes are on the crystal's structure and ground state.", "The ground state's bands, in r²SCAN+rVV10, touch or overlap only slightly, and that functional can close a real gap."]}, "run_times": {"this_property": ["HSE06 single point with band energies, 3 runs (12 atoms): from 24 s (12 k-points, bands at 6 k-points) to 57 s (81 k-points, bands at 7 k-points) on 16 vCPUs (AMD EPYC), summing to 2.0 min.", "HSE06+SOC single point (12 atoms, 48 k-points): 3.5 min on 32 vCPUs (AMD EPYC).", "Together these used 2.4 vCPU-hours."]}}